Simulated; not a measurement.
{"formula": "MoCo5", "space_group": "P-62m", "property": "Bader charges", "method": {"name": "r²SCAN, with Bader's analysis of the density", "program": "our DFT code", "known_error": "In our tests on over 100 crystals, our DFT code's and VASP's mean charges of an element differed by 0.01 e in the median, and by about 0.3 e at most, in perchlorates, where our DFT code's match a calculation with all the electrons."}, "notes": ["Sites are numbered by element in the order of the structure's list, and are given only where an element's atoms differ by 0.05 e or more.", "A Bader charge is not an oxidation state: in a salt it's usually smaller, and in an alloy it also counts how the atoms share the space.", "Our own script averages the atoms' charges, and gives any maximum of the density on a bond between two like atoms of a non-metal or metalloid to those atoms.", "Electrons between the atoms, as in an electride, count as an atom's unless the density has a maximum there.", "The remaining notes are on the crystal's structure and ground state.", "r²SCAN puts the magnetic metals Cr, Fe and Co too low in energy beside many of their compounds, so one that has been made can seem unstable, most of all where that element is among its competing phases.", "r²SCAN can give a metal moments that are too large, or that the real one lacks, and can choose the wrong order."], "values": {"mean_charges_e": {"Mo": 0.61, "Co": -0.12}, "charges_of_unlike_sites_e": {"Co1": -0.19, "Co2": -0.08}, "mean_basin_volumes_Å3": {"Mo": 13.1, "Co": 11.0}}, "structure": {"cell": {"a": 4.374, "c": 4.1}, "sites": [["Mo", "1a", 0, 0, 0], ["Co", "2c", "1/3", "2/3", 0], ["Co", "3g", 0.3498, 0, 0.5]], "relaxed_in": "r²SCAN", "starting_structure": "a calculated one from the Alexandria database"}, "ground_state": {"method": "r²SCAN", "program": "our DFT code", "energy_above_hull_meV_per_atom": 174, "magnetic_order": "ferromagnetic"}, "run_times": {"this_property": ["Our DFT code, r²SCAN single point with Bader charges (6 atoms, 12×12×12 k-mesh, spin-polarised): 1.7 min on 4 vCPUs (Intel Xeon)."]}}